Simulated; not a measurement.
{"formula": "Sr3AlSn3", "space_group": "C2/m", "property": "electric field gradients and quadrupole couplings", "method": {"name": "r²SCAN", "program": "dft", "known_error": "In our tests on 74 crystals, 83 quadrupole couplings of various elements lay typically 10% from the measured ones, and within 25% four times in five, though small ones can be far off."}, "notes": ["The gradients are for atoms at rest. Vzz is the tensor's principal value of largest size. A coupling is the size of eQVzz/h, for the isotope's tabulated quadrupole moment Q (Stone, IAEA, INDC(NDS)-0833, 2021). A site's number counts its element's sites in the structure's order.", "Spin–orbit coupling is left out, which can move the gradients at and beside Sn. In our tests it moved some heavy elements' by next to nothing, and Bi's in Bi₂Se₃ by over half."], "values": {"sites": {"Sr1": {"Vzz_1e21_V_per_m2": 2.83, "asymmetry": 0.29, "isotope": "87Sr", "quadrupole_coupling_size_MHz": 20.9, "highest_NQR_line_MHz": 3.46}, "Sr2": {"Vzz_1e21_V_per_m2": -1.63, "asymmetry": 0.34, "isotope": "87Sr", "quadrupole_coupling_size_MHz": 12.0, "highest_NQR_line_MHz": 1.98}, "Sr3": {"Vzz_1e21_V_per_m2": -2.86, "asymmetry": 0.62, "isotope": "87Sr", "quadrupole_coupling_size_MHz": 21.1, "highest_NQR_line_MHz": 3.4}, "Al": {"Vzz_1e21_V_per_m2": 0.29, "asymmetry": 0.64, "Vzz_axis": "at 80° to its shortest bond (to Sn)", "isotope": "27Al", "quadrupole_coupling_size_MHz": 1.04, "highest_NQR_line_MHz": 0.292}, "Sn1": {"Vzz_1e21_V_per_m2": 7.65, "asymmetry": 0.18}, "Sn2": {"Vzz_1e21_V_per_m2": -19.1, "asymmetry": 0.58}, "Sn3": {"Vzz_1e21_V_per_m2": -18.3, "asymmetry": 0.71}}}, "structure": {"cell": {"a": 12.226, "b": 4.935, "c": 15.638, "beta": 109.03}, "sites": [["Sr", "4i", 0.0195, 0, 0.3854], ["Sr", "4i", 0.103, 0, 0.9216], ["Sr", "4i", 0.2308, 0, 0.2288], ["Al", "4i", 0.2816, 0, 0.6077], ["Sn", "4i", 0.3375, 0, 0.4484], ["Sn", "4i", 0.3904, 0, 0.9232], ["Sn", "4i", 0.4783, 0, 0.7667]], "relaxed_in": "r²SCAN", "starting_structure": "a calculated one from the Alexandria database"}, "ground_state": {"method": "r²SCAN", "program": "dft", "energy_above_hull_meV_per_atom": 27, "magnetic_order": "none"}, "notes_on_the_results": {"notes": ["By Löwdin's projections, Al's p orbital along the axis of Vzz holds 0.72 electrons, and the two across it 0.70 each on average. These counts move charge from anions to cations, so they compare only between sites with like neighbours, and to about 0.03 electron. In our tests an imbalance of under 0.2 electron followed the gradient poorly.", "At Sr1, Sr2, Sr3, Sn1, Sn2 and Sn3, a coarser mesh of k-points may change the gradient by up to a quarter, or by 0.04 × 10²¹ V/m² where it is small."]}, "run_times": {"this_property": ["r²SCAN single point with electric field gradients, 2 runs (14 atoms): 14 s (225 k-points) and 25 s (432 k-points) on 16 vCPUs (AMD EPYC).", "r²SCAN single point (14 atoms, 225 k-points): 23 s on 16 vCPUs (AMD EPYC).", "Together these used 17 vCPU-minutes."]}}